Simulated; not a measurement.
{"formula": "K3La3TiS8", "space_group": "R-3m", "property": "band gap", "method": {"name": "HSE06, without phonons or spin–orbit coupling, but for the values that name the coupling", "program": "dft", "known_error": "In our tests on 150 semiconductors to which it gave 1 to 4 eV, HSE06 missed the measured gap by 0.3 eV on average, and was up to about 1 eV too narrow in ionic ones."}, "structure": {"cell": {"a": 8.22, "c": 22.055}, "sites": [["K", "9d", 0.5, 0, 0.5], ["La", "9e", 0.5, 0, 0], ["Ti", "3a", 0, 0, 0], ["S", "6c", 0, 0, 0.2614], ["S", "18h", 0.146, 0.854, 0.0636]], "relaxed_in": "r²SCAN+rVV10", "starting_structure": "a calculated one from the Alexandria database"}, "values": {"band_gap_eV": 2.48, "gap_type": "direct", "valence_top_at": "Γ", "conduction_bottom_at": "Γ", "least_direct_gap_eV": 2.48, "band_gap_with_spin_orbit_eV": 2.44}, "ground_state": {"method": "r²SCAN+rVV10", "program": "dft", "energy_above_hull_meV_per_atom": 73, "band_gap_eV": 1.79, "magnetic_order": "none"}, "notes_on_the_results": {"notes": ["The gap with spin–orbit coupling is HSE06's, less the 0.04 eV that the coupling takes from the gap in r²SCAN on this structure."]}, "run_times": {"this_property": ["HSE06 single point with band energies (15 atoms, 25 k-points, bands at 4 k-points): 42 s on 16 vCPUs (Intel Xeon).", "r²SCAN single point, 2 runs (15 atoms): 10 s (25 k-points) and 16 s (108 k-points) on 4 vCPUs (Intel Xeon).", "r²SCAN single point with band energies (15 atoms, 25 k-points, bands at 35 k-points): 11 s on 16 vCPUs (Intel Xeon).", "r²SCAN single point with band energies (15 atoms, 25 k-points, bands at 3 k-points): 10 s on 4 vCPUs (Intel Xeon).", "r²SCAN+SOC single point with band energies (15 atoms, 25 k-points, with a search for the band edges over many further k-points): 18 s on 16 vCPUs (Intel Xeon).", "Together these used 21 vCPU-minutes.", "Of these, the runs added for a study of the band edges with spin–orbit coupling (methods run: r²SCAN, r²SCAN+SOC) used 10 vCPU-minutes.", "A calculation may also rest on runs that weren't added for it."]}}